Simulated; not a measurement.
{"material": "amorphous In₈₇Ge₁₃ oxide", "family": "amorphous oxide semiconductors", "design": {"base": "In", "second": "Ge", "second_percent": 13, "third": null, "third_percent": 0, "fourth": null, "fourth_percent": 0}, "nominal_atomic_percent": {"Ge": 5.07, "In": 33.92, "O": 61.01}, "method": "One cell of this glass, which learned potentials quenched from the melt and DFT then relaxed. One cell's values scatter about the glass's. Springs kept the hot anions from pairing. So fast a quench leaves more disorder than a real glass has, and the composition may really crystallise or unmix. VASP then calculated the cells in r²SCAN+rVV10 at one k-point, without spin. A cell counts as relaxed if no force is over 0.15 eV/Å. A learned potential proposes how the ions follow a strain or a field, and directions in which it slides are pinned. That can leave one cell's modulus a fifth too high. The moduli are Voigt's averages, an upper bound. Neighbours are counted within 1.32 times the cation's usual distance to its three nearest anions, and their means are over the cations. The mean bond length averages each kind of bond's median. The formation energy is from the elements' crystals and molecules, whose runs had their own cutoff and k-meshes, with no correction. The electrons' responses are plain r²SCAN's. ε∞ is from our DFT code, by perturbation theory on a 3×3×3 mesh, with the cells as VASP had relaxed them. The ions' part of κ is VASP's, with Born charges from a finite field at one k-point. The spectrum is VASP's, of independent electrons on a 3×3×3 mesh, with the empty bands raised by HSE06's shift. Tauc's line is fitted where α is 30,000 to 200,000 per cm, and no gap is given where it ends well below the cells' lowest transitions. The index is at 633 nm, from our DFT code's ε∞, with that spectrum's dispersion.", "check_against_measurements": {"summary": "Against measurements on dense films and bulk glasses of oxides and oxynitrides, this method's mean error, and its root-mean-square error in a change, were: density 1% low and 5% (45 cases); Young's modulus 18% low and 21% (29 cases); index 1% high and 3% (34 cases); dielectric constant κ 3% low and 37% (76 cases); Tauc gap 13% low and 23% (31 cases, and 1 with no value). Over amorphous materials of all sorts, they were 1% high and 2% for 50 bond lengths, and 1% high and 13% for 53 coordination numbers. No formation energy or thermal conductivity was compared. Those cases had ε∞ from VASP's finite field at one k-point, so the index and κ with our DFT code's ε∞ haven't been compared with measurements.", "properties": {"density": {"bar": "met", "least_change_taken_as_resolved": "12%"}, "Young's modulus": {"bar": "missed, with an error in a change of 21% (23% among films), against a bar of 11% and 64% for predicting no change", "least_change_taken_as_resolved": "26%"}, "refractive index": {"bar": "missed, with an error in a change of 4.1% among films, against a bar of 3.5% and 19% for predicting no change", "least_change_taken_as_resolved": "7%"}, "dielectric constant κ": {"bar": "missed, with an error in a change of 37% (45% among films), against a bar of 15% and 90% for predicting no change", "least_change_taken_as_resolved": "57%"}, "mean bond length": {"bar": "missed, with an error in a change of 2.7% among films, against a bar of 2% and 22% for predicting no change", "least_change_taken_as_resolved": "4%"}, "mean coordination number": {"bar": "missed, with an error in a change of 13% (15% among films), against a bar of 10% and 69% for predicting no change", "least_change_taken_as_resolved": "17%"}}}, "atoms_in_the_cell": {"Ge": 5, "In": 34, "O": 61}, "density_g_per_cm3": 6.57, "youngs_modulus_gpa": 98.189, "mean_coordination": 5.436, "mean_bond_length_angstrom": 2.114, "formation_energy_ev_per_atom": -1.775, "static_dielectric_constant": 16.044, "refractive_index": 2.156, "bulk_modulus_gpa": 94.778, "shear_modulus_gpa": 36.987, "electronic_dielectric_constant": 4.344, "hse06_gap_between_levels_at_gamma_ev": 1.999, "failures": [], "structure_from_the_learned_potential": {"cubic_cell_side_angstrom": 10.991, "positions_angstrom": {"Ge": [[10.973, 4.138, 2.179], [3.869, 4.828, 5.34], [5.199, 2.742, 7.222], [5.057, 8.877, 7.62], [2.145, 2.49, 8.805]], "In": [[3.199, 8.071, 5.288], [10.387, 0.748, 8.753], [1.879, 5.054, 10.99], [8.151, 3.747, 6.285], [3.428, 10.255, 2.711], [8.675, 9.051, 3.173], [6.443, 7.081, 5.525], [9.702, 6.48, 0.228], [3.023, 0.544, 6.128], [7.057, 4.923, 9.185], [0.713, 1.317, 0.599], [0.584, 7.44, 2.912], [6.448, 8.404, 10.891], [10.701, 7.199, 5.78], [6.015, 0.252, 1.445], [2.719, 2.771, 2.756], [9.584, 10.294, 6.144], [8.919, 1.3, 3.541], [0.807, 8.678, 8.863], [5.227, 5.428, 1.209], [0.657, 10.837, 3.741], [10.183, 4.273, 8.668], [9.31, 9.88, 0.262], [7.254, 0.452, 8.916], [8.371, 7.767, 8.45], [3.863, 10.769, 9.693], [8.201, 5.7, 3.323], [3.214, 8.208, 0.296], [6.0, 2.88, 3.367], [8.528, 2.715, 0.651], [4.48, 2.699, 10.806], [2.519, 6.014, 7.975], [0.803, 2.928, 5.556], [6.145, 10.803, 5.358]], "O": [[2.246, 9.5, 10.019], [2.621, 6.7, 10.009], [5.505, 4.431, 10.341], [0.748, 5.765, 1.665], [7.663, 6.691, 10.365], [10.211, 3.655, 6.679], [6.688, 4.571, 2.313], [8.787, 0.764, 7.478], [7.424, 9.63, 1.373], [10.032, 8.149, 9.85], [2.235, 1.721, 4.612], [2.634, 1.555, 10.302], [0.048, 10.757, 10.496], [4.174, 3.76, 3.99], [0.199, 10.196, 7.545], [2.394, 4.197, 9.065], [9.835, 8.026, 1.655], [10.569, 9.097, 4.419], [1.544, 7.084, 4.729], [9.039, 8.253, 6.558], [5.162, 8.9, 5.643], [6.84, 2.9, 7.84], [4.624, 2.024, 1.85], [0.923, 3.829, 3.634], [9.885, 10.742, 2.334], [2.331, 4.685, 6.171], [3.616, 7.646, 7.306], [6.315, 10.316, 7.406], [9.334, 4.811, 1.68], [2.528, 10.021, 4.666], [1.891, 0.693, 2.213], [7.366, 1.738, 2.07], [6.363, 7.495, 7.592], [0.024, 5.442, 10.051], [7.803, 9.486, 9.653], [8.495, 5.475, 7.821], [10.495, 1.09, 4.982], [7.283, 5.201, 5.138], [4.967, 1.575, 5.921], [4.103, 2.274, 8.503], [0.701, 6.986, 7.604], [8.701, 0.985, 10.409], [4.957, 4.403, 6.697], [10.105, 2.424, 2.051], [5.265, 10.96, 3.465], [10.069, 6.223, 4.061], [3.699, 10.288, 7.609], [4.98, 8.917, 9.453], [1.705, 1.781, 7.266], [1.183, 3.288, 1.052], [5.021, 7.398, 1.02], [7.556, 2.439, 4.718], [7.325, 7.573, 3.678], [5.664, 0.936, 10.319], [4.469, 6.383, 4.814], [0.343, 2.491, 9.382], [3.509, 4.292, 1.144], [4.327, 10.098, 0.826], [2.26, 8.539, 2.166], [8.611, 3.833, 10.0], [8.063, 10.543, 4.607]]}}, "structure_relaxed_by_dft": {"cubic_cell_side_angstrom": 10.984, "positions_angstrom": {"Ge": [[10.963, 4.142, 2.184], [3.86, 4.824, 5.338], [5.196, 2.741, 7.221], [5.052, 8.865, 7.617], [2.139, 2.485, 8.803]], "In": [[3.189, 8.066, 5.279], [10.378, 0.778, 8.72], [1.881, 5.048, 0.012], [8.149, 3.742, 6.285], [3.439, 10.259, 2.716], [8.662, 9.046, 3.152], [6.434, 7.073, 5.518], [9.679, 6.483, 0.218], [3.023, 0.542, 6.125], [7.049, 4.937, 9.165], [0.703, 1.305, 0.602], [0.574, 7.436, 2.919], [6.433, 8.403, 10.895], [10.679, 7.17, 5.788], [6.019, 0.256, 1.439], [2.718, 2.764, 2.755], [9.578, 10.288, 6.123], [8.92, 1.304, 3.527], [0.796, 8.697, 8.852], [5.222, 5.416, 1.217], [0.658, 10.804, 3.72], [10.201, 4.302, 8.657], [9.304, 9.887, 0.242], [7.241, 0.471, 8.898], [8.349, 7.784, 8.437], [3.851, 10.752, 9.694], [8.189, 5.682, 3.32], [3.21, 8.194, 0.317], [5.995, 2.862, 3.376], [8.507, 2.742, 0.643], [4.47, 2.691, 10.806], [2.52, 6.012, 7.982], [0.803, 2.91, 5.551], [6.155, 10.789, 5.355]], "O": [[2.244, 9.477, 10.022], [2.686, 6.667, 10.019], [5.538, 4.402, 10.359], [0.765, 5.764, 1.683], [7.643, 6.696, 10.357], [10.209, 3.639, 6.679], [6.685, 4.55, 2.314], [8.77, 0.768, 7.447], [7.423, 9.63, 1.371], [10.015, 8.152, 9.832], [2.259, 1.732, 4.614], [2.625, 1.542, 10.304], [0.044, 10.759, 10.453], [4.176, 3.757, 3.986], [0.198, 10.199, 7.52], [2.391, 4.195, 9.064], [9.828, 8.02, 1.648], [10.555, 9.075, 4.401], [1.531, 7.074, 4.738], [9.023, 8.256, 6.545], [5.159, 8.891, 5.634], [6.838, 2.894, 7.855], [4.618, 2.008, 1.855], [0.919, 3.819, 3.643], [9.893, 10.742, 2.308], [2.324, 4.663, 6.183], [3.606, 7.641, 7.299], [6.32, 10.301, 7.399], [9.324, 4.82, 1.669], [2.525, 10.013, 4.664], [1.893, 0.69, 2.209], [7.363, 1.742, 2.065], [6.354, 7.472, 7.592], [0.039, 5.459, 10.056], [7.786, 9.497, 9.644], [8.502, 5.482, 7.8], [10.502, 1.078, 4.965], [7.273, 5.191, 5.136], [4.975, 1.571, 5.917], [4.09, 2.271, 8.497], [0.694, 6.978, 7.611], [8.689, 1.009, 10.392], [4.959, 4.408, 6.699], [10.082, 2.433, 2.055], [5.279, 10.95, 3.464], [10.054, 6.191, 4.07], [3.701, 10.284, 7.61], [4.978, 8.907, 9.451], [1.689, 1.759, 7.268], [1.173, 3.282, 1.049], [5.021, 7.388, 1.049], [7.563, 2.434, 4.72], [7.322, 7.562, 3.669], [5.66, 0.936, 10.31], [4.458, 6.381, 4.802], [0.337, 2.509, 9.377], [3.508, 4.274, 1.146], [4.335, 10.076, 0.831], [2.246, 8.548, 2.176], [8.622, 3.878, 9.995], [8.064, 10.539, 4.584]]}}, "run_times": ["melt and quench on the learned potential PET-MAD-S 1.6, 5 runs (100 atoms): 2,485 to 4,336 s each on 16 vCPUs (AMD EPYC, Intel Xeon).", "r²SCAN response to a field in our DFT code, 4 runs (100 atoms): 27 to 30 s each on one H100."]}